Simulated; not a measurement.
{"title": "H₂O breaking the Si–O back bond of (*O)₂Si(OH)₂, with a neighbouring group of the surface as the proton's relay, on α-cristobalite SiO₂(101) with 4.9 NH₂ per nm² (after 1 H₂O)", "sort": "cleavage of a back bond", "process": "chemical etching, by neutral molecules or atoms in a vacuum, with no ions, light or solvent", "equation": "(*O)₂Si(OH)₂ + H₂O(g) → (*O)Si(OH)₃ + *OH", "notation": "A star marks an atom that is bound to the rest of the solid, a dot a dangling bond, and (g) one molecule or atom in the gas.", "surface": "α-cristobalite SiO₂(101) with 4.9 NH₂ per nm². On the reacting Si atom, OH took the place of NH₂. The surface had already been through (*O)₃Si(OH) + H₂O(g) → (*O)₂Si(OH)₂ + *OH. Each earlier step gave the lowest such product that a search found, whatever its barrier.", "molecules": ["H₂O, water"], "series": [{"series": "A molecule breaks one of a surface atom's bonds (the etchant: H₂O; the surface: α-cristobalite SiO₂(101) with 4.9 NH₂ per nm²; the site: 1; the bond: to *O (a back bond); the atom's end groups: (OH)₂; the atom's bonds to the solid: 2; the earlier steps: 1 × H₂O)", "what_changes": "the proton's relay", "here": "a group of the surface"}, {"series": "A molecule breaks one of a surface atom's bonds (the etchant: H₂O; the proton's relay: a group of the surface; the atom's end groups: (OH)₂; the atom's bonds to the solid: 2; the earlier steps: 1 × H₂O; the kind of bond: one to the solid)", "what_changes": "the surface and its site, and where an atom has unlike bonds the one that breaks", "here": "α-cristobalite SiO₂(101) with 4.9 NH₂ per nm²; site 1; (*O)₂Si(OH)₂; bond to *O (a back bond)"}, {"series": "A molecule breaks one of a surface atom's bonds (the etchant: H₂O; the proton's relay: a group of the surface; the surface: α-cristobalite SiO₂(101) with 4.9 NH₂ per nm²; the site: 1; the atom's end groups at first: (OH); the kind of bond: one to the solid; the earlier steps' gas: H₂O)", "what_changes": "the number of earlier steps on that atom", "here": "1, (*O)₂Si(OH)₂, bond to *O (a back bond)"}], "method": {"slab": "The slab was cut from the bulk crystal, with two sheets of tetrahedra. Its lowest layers are held at the bulk's places, and their cut bonds are capped with H. Its top was annealed with the learned potential PET-MAD-S 1.6, and r²SCAN+rVV10 then chose among several forms. For this record DFT relaxed all but the 40 held atoms of the slab's 122 (Si₃₂N₇H₂₅O₅₈), in a periodic cell of 12.86 by 12.86 Å at 99° (1.63 nm²) that is 25 Å high. The cell's sides and the held atoms' places were set beforehand, with our DFT code, another plane-wave PAW code.", "dft": "Plane-wave PAW DFT in VASP 6.6.1, with a cutoff of 500 eV, the Γ point alone, Gaussian smearing of 0.01 eV and a dipole correction. Each gas is one molecule in a box, at the same cutoff. The PAW datasets are VASP's H_GW, N_GW_new, O_GW_new and Si, whose projectors are applied in real space on slabs. Structures were converged on r²SCAN+rVV10's own forces, to 0.03 eV/Å unless a doubt says otherwise, by our optimiser, in which a learned potential only chooses the next point. Each energy is then a single point from a fresh start, with its total moment held at a whole number. Where a closed shell on a slab had orbitals that polarise easily, or a narrow gap, a start with opposed moments was tried too, and a triplet if that won, if the gap was narrow or, in r²SCAN+rVV10, if one atom had filled and empty levels close together. A molecule with a small gap was tried at other total moments. Other methods began from r²SCAN+rVV10's moments, and on a slab kept an open shell's total. The lowest state is given, and that search can miss a lower one. The values in HSE06-D3(BJ), rev-vdW-DF2 and RPBE are such single points on r²SCAN+rVV10's structures, and not those methods' own minima or saddles. RPBE has no dispersion term, so can put a state that dispersion binds, as it does a large adsorbed molecule, far too high. Short launches in RPBE start each run, seed its spins, and print the charges of r²SCAN+rVV10's orbitals, which they then hold still. Their energies and forces, of which VASP can warn, aren't used. HSE06's exact exchange is on VASP's coarser grid (PRECFOCK = Fast), which by an estimate puts about 1% of such cases off by 0.02 to 0.05 eV, or over 10% of a small value.", "search": "Paths were searched with the potential PET-MAD (PET-MAD-S 1.6, learned from r²SCAN without spin), with D3(BJ) added. From 2 choices of reacting atoms it relaxed 179 poses with the bonds half made, tried to climb from 28 of them to saddles, and drove the bonds from 16 other starts, and found 9 paths, repeats included. 5 of the lowest paths were then tried in DFT. The record gives one that runs downhill from the gas if there is one, and otherwise the lowest, preferring those without side reactions. Each saddle has a negative curvature in DFT, and was followed down on both sides. A lower path, or another reaction altogether, may exist. Any barrier between the gas and the path's start wasn't searched for in DFT. Beside those counts, a second search from 40 new starts, with another learned potential, offered DFT two further paths. The lowest product was also sought by a second search, from new starts. Paths were only sought at the bonds that have a relay nearby, but products at any of the site's like bonds. DFT also relaxed an adsorbed form that an earlier search had met on this surface, for this step or another. That gave the adsorbed complex.", "clusters": "A value “on a cluster” is the slab's in HSE06-D3(BJ), plus the named method's less HSE06-D3(BJ)'s on H11NO6Si3, which is cut from each structure around the reacting atoms, with H on its 5 cut bonds. A gas is its own cluster. Those runs are PySCF's, all-electron and scalar-relativistic (X2C), with density fitting and no counterpoise correction. The functionals are in x2c-TZVPPall with added diffuse functions, and the VV10 and rVV10 terms are evaluated on densities that were converged without them. CCSD(T) is on restricted Hartree–Fock orbitals in x2c-TZVPPall, with a frozen core, and without the empty natural orbitals that MP2 and HSE06 hardly fill. MP2 adds those orbitals and the step to x2c-QZVPPall with diffuse functions, without extrapolating. Whatever the cluster leaves out, such as most of a molecule's binding by dispersion, stays the hybrid's. As a test of the cut, the change from r²SCAN+rVV10 to HSE06-D3(BJ) in the barrier differs by 0.05 eV between cluster and slab, or 5% of that value. In six steps of deposition, ωB97M-V's values on a cluster lay a mean 0.07 eV (6%) from its values on the whole slab in our DFT code, mostly binding more, and 0.19 eV (25%) for one adsorption.", "zero_point_terms": "They are harmonic, from the vibrations of 15 atoms at and around the reacting bonds, with all the others held. DFT's are from central differences of 0.03 Å, which soften the turning of an X–H, so that a free H₂'s or HF's reads up to about 200i cm⁻¹. "}, "known_errors": ["Where 17 saddles from the same search were set against experiments, mostly for small molecules on silicon and metals, r²SCAN+rVV10's energy from the gas was off by 0.38 eV on average (70% of their mean size), and too low in 16. Against seven measured activation energies of eliminations from silanes, halodisilanes and germanes in the gas, r²SCAN+rVV10 with zero-point terms was off by 0.18 eV on average (8%), and missed our mark on the changes between like reactions (0.28 eV off, or about 100% of their mean size). On those molecules ωB97M-V (7%) and CCSD(T) (5%) met our marks. The highest step of one atom's removal didn't predict the measured activation energies of eight whole etches of Si and SiO₂, and missed our mark. Three of those, all by halogens or their atoms, had a stage for which no path to a stable product was found, and the other five were off by 0.8 eV on average (about 80%). These checks, and any counts of repeated searches, are from calculations in our DFT code, another code. The quickest 26 of 28 steps that were searched afresh in both codes had the same sort of outcome, though in one a search found only a part of the path. Their r²SCAN+rVV10 barriers and other energies differed by a mean 0.018 eV (under 2%), and by at most 0.05 eV but for two reaction energies (0.13 and 0.28 eV), whose searches probably found different products. The other 2 weren't compared.", "In a random 44 steps with a whole barrier, a harder search from another seed moved that by a mean 0.04 eV (3%), and lowered no highest saddle by over 0.05 eV, but in two it found only a barrier 0.3 or 0.5 eV (5 or 48%) higher. Of eight with a partial or stray path, it lowered one by 1.05 eV (75% of those barriers' mean). Of 11 with no barrier, it gave a saddle in one. ", "Energies are electronic ones, extrapolated to no smearing, with no zero-point, thermal or entropy terms and no spin–orbit coupling. They hold for this slab and coverage, and the slab's size wasn't varied for this case.", "A surface that earlier steps prepared may not be in its lowest form. "], "doubts": ["Some of these results are doubtful; see the notes after them."], "reacting_bonds": {"mechanism_searched": "The reacting Si atom gains OH, and the O atom from which it parts gains H. The proton goes by way of a neighbouring group of the surface, which takes it and gives up one of its own.", "site_and_mechanism": "by a relay", "bonds_to_form": ["Si81–O123", "N98–H124", "O78–H102"], "bonds_to_break": ["O123–H124", "N98–H102", "Si81–O78"]}, "outcome": "Two saddles were found on the path.", "values": [{"quantity": "barrier", "definition": "The energy of saddle 1 less that of the adsorbed complex. It's the path's largest rise from a minimum to a later saddle. The path itself starts 0.16 eV above the latter, and no barrier between those two was calculated.", "eV": {"r²SCAN+rVV10": 1.18, "CCSD(T) on a cluster": 1.31, "HSE06-D3(BJ)": 1.26, "rev-vdW-DF2": 1.12, "RPBE": 1.18, "ωB97M-V on a cluster": 1.25}, "agreement": "The slab's 3 methods with dispersion span 0.14 eV, or 12% of r²SCAN+rVV10's value.", "zero_point_term_to_add_eV": {"r²SCAN+rVV10": -0.03}}, {"quantity": "saddle's energy from the gas", "definition": "The energy of saddle 1 less that of the reactants apart. It's negative where the saddle lies below the gas's level.", "eV": {"r²SCAN+rVV10": 0.62, "CCSD(T) on a cluster": 0.84, "HSE06-D3(BJ)": 0.76, "rev-vdW-DF2": 0.64, "RPBE": 1.12, "ωB97M-V on a cluster": 0.78}, "agreement": "The slab's 3 methods with dispersion agree on the sign, and span 0.14 eV, or 23% of r²SCAN+rVV10's value. RPBE, without dispersion, has the same sign as r²SCAN+rVV10.", "zero_point_term_to_add_eV": {"r²SCAN+rVV10": 0.08}}, {"quantity": "reverse barrier", "definition": "The energy of saddle 1 less that of the path's end. It's the largest such rise on the way back from the path's end.", "eV": {"r²SCAN+rVV10": 0.84, "CCSD(T) on a cluster": 0.99, "HSE06-D3(BJ)": 0.93, "rev-vdW-DF2": 0.81, "RPBE": 1.05, "ωB97M-V on a cluster": 0.96}, "agreement": "The slab's 3 methods with dispersion span 0.12 eV, or 14% of r²SCAN+rVV10's value.", "zero_point_term_to_add_eV": {"r²SCAN+rVV10": -0.01}}, {"quantity": "adsorption energy", "definition": "The energy of the adsorbed complex less that of the reactants apart. It's negative where the gas binds, before it reacts. Only places near the reacting sites were searched.", "eV": {"r²SCAN+rVV10": -0.56, "CCSD(T) on a cluster": -0.47, "HSE06-D3(BJ)": -0.5, "rev-vdW-DF2": -0.48, "RPBE": -0.06, "ωB97M-V on a cluster": -0.47}, "agreement": "The slab's 3 methods with dispersion agree on the sign, and span 0.08 eV, or 14% of r²SCAN+rVV10's value. RPBE, without dispersion, has the same sign as r²SCAN+rVV10.", "zero_point_term_to_add_eV": {"r²SCAN+rVV10": 0.12}}, {"quantity": "reaction energy", "definition": "The energy of the path's end less that of the reactants apart. It's negative where the step releases energy. The product is the minimum in which this path ends, and may not be the lowest.", "eV": {"r²SCAN+rVV10": -0.22, "CCSD(T) on a cluster": -0.15, "HSE06-D3(BJ)": -0.17, "rev-vdW-DF2": -0.17, "RPBE": 0.06, "ωB97M-V on a cluster": -0.18}, "agreement": "The slab's 3 methods with dispersion agree on the sign, and span 0.05 eV, or 23% of r²SCAN+rVV10's value. RPBE, without dispersion, has the opposite sign to r²SCAN+rVV10.", "zero_point_term_to_add_eV": {"r²SCAN+rVV10": 0.09}}, {"quantity": "reaction energy to the lowest product found", "definition": "The same equation's energy, to the lowest product of a separate search over sites and conformers, which a learned potential proposed and DFT relaxed. No path to that product was calculated. This case's series take this value. Its route or site: by a relay. In it O78 is bonded to H112 and Si54; Si81 is bonded to O120, O123, O85 and O118; N109 is bonded to H124, H115 and Si82; H112 is bonded to O78; O123 is bonded to H125 and Si81; H124 is bonded to N109.", "eV": {"r²SCAN+rVV10": -0.31, "HSE06-D3(BJ)": -0.24, "rev-vdW-DF2": -0.28, "RPBE": -0.12}, "agreement": "The slab's 3 methods with dispersion agree on the sign, and span 0.07 eV, or 23% of r²SCAN+rVV10's value. RPBE, without dispersion, has the same sign as r²SCAN+rVV10."}], "rate_constants": {"about": "log₁₀ of rates in s⁻¹ over one saddle at one site, by harmonic transition-state theory. Each takes its method's energies, and r²SCAN+rVV10's quantum vibrations of the atoms that the zero-point terms cover, with those under 50 cm⁻¹ raised to that. The spread is that of the methods with dispersion. It isn't the whole error, since tunnelling, other paths, anharmonic motion and the other atoms' entropy are left out. None is given where a barrier is too low for the theory, or from a molecule that the method binds by under 3kT. They haven't been checked against measurements, and aren't rates of growth or etching.", "tables": [{"of": "From the gas over saddle 1. It's for a free site and an ideal gas at 1 Torr, and holds while adsorbed molecules mostly desorb again. None is given where they would mostly fill the site.", "rates": [{"celsius": 25, "log10_per_second": {"r²SCAN+rVV10": -9.8, "CCSD(T) on a cluster": -13.5, "HSE06-D3(BJ)": -12.1, "rev-vdW-DF2": -10.0, "RPBE": -18.1, "ωB97M-V on a cluster": -12.5}, "spread_in_decades": 3.7}, {"celsius": 250, "log10_per_second": {"r²SCAN+rVV10": -5.0, "CCSD(T) on a cluster": -7.1, "HSE06-D3(BJ)": -6.3, "rev-vdW-DF2": -5.1, "RPBE": -9.7, "ωB97M-V on a cluster": -6.5}, "spread_in_decades": 2.1}, {"celsius": 600, "log10_per_second": {"r²SCAN+rVV10": -2.3, "CCSD(T) on a cluster": -3.6, "HSE06-D3(BJ)": -3.1, "rev-vdW-DF2": -2.4, "RPBE": -5.2, "ωB97M-V on a cluster": -3.2}, "spread_in_decades": 1.3}]}, {"of": "From the adsorbed complex over saddle 1. The molecule can desorb instead, so this doesn't rank gases by how readily they react.", "rates": [{"celsius": 25, "log10_per_second": {"r²SCAN+rVV10": -7.2, "CCSD(T) on a cluster": -9.4, "HSE06-D3(BJ)": -8.6, "rev-vdW-DF2": -6.1, "RPBE": null, "ωB97M-V on a cluster": -8.4}, "spread_in_decades": 3.3}, {"celsius": 250, "log10_per_second": {"r²SCAN+rVV10": 1.1, "CCSD(T) on a cluster": -0.2, "HSE06-D3(BJ)": 0.3, "rev-vdW-DF2": 1.7, "RPBE": null, "ωB97M-V on a cluster": 0.4}, "spread_in_decades": 1.9}, {"celsius": 600, "log10_per_second": {"r²SCAN+rVV10": 5.5, "CCSD(T) on a cluster": 4.7, "HSE06-D3(BJ)": 5.0, "rev-vdW-DF2": 5.9, "RPBE": null, "ωB97M-V on a cluster": 5.1}, "spread_in_decades": 1.2}]}, {"of": "Backwards from the path's end over saddle 1.", "rates": [{"celsius": 25, "log10_per_second": {"r²SCAN+rVV10": -2.4, "CCSD(T) on a cluster": -4.9, "HSE06-D3(BJ)": -3.9, "rev-vdW-DF2": -1.8, "RPBE": -5.9, "ωB97M-V on a cluster": -4.4}, "spread_in_decades": 3.1}, {"celsius": 250, "log10_per_second": {"r²SCAN+rVV10": 3.6, "CCSD(T) on a cluster": 2.2, "HSE06-D3(BJ)": 2.7, "rev-vdW-DF2": 4.0, "RPBE": 1.6, "ωB97M-V on a cluster": 2.5}, "spread_in_decades": 1.8}, {"celsius": 600, "log10_per_second": {"r²SCAN+rVV10": 6.7, "CCSD(T) on a cluster": 5.9, "HSE06-D3(BJ)": 6.2, "rev-vdW-DF2": 6.9, "RPBE": 5.5, "ωB97M-V on a cluster": 6.1}, "spread_in_decades": 1.0}]}]}, "notes": ["Where two minima follow each other on the path, the saddle between them wasn't located. They can differ in conformation or in bonding."], "states": {"about": "All of these are r²SCAN+rVV10's, unless a key names another method. An atom's number is its place in the cell, and a bonded neighbour is any atom within about 1.3 times the sum of the covalent radii, which at a saddle can be a mere contact. Energies count from the surface before the step, with any arriving gas far away. An imaginary wavenumber is from DFT's curvature along a direction that the optimiser's model gave, so its size is roughly a lower limit. Stiff vibrations are the harmonic ones above 1300 cm⁻¹, of the atoms around the reacting bonds alone. A slab's gap and edges are those of the whole thin slab at its k-points, surface states and underside included, so they aren't the material's own. Where a molecule has no bound empty level, its LUMO is a state of its box. The dipole is the whole cell's, and is positive where its positive end is on top. Bader's charges are from VASP's smooth valence density, in basins that critic2 found, and in tests lay up to 0.23 e from those of our DFT code (about 6% of Si's, and 10% of H's). ", "in_order": [{"state": "the surface before the step", "is": "a minimum", "lengths_Å": {"O78–H102": 3.19, "N98–H102": 1.02, "Si81–O78": 1.62}, "stiff_vibrations_per_cm": [1590, 3395, 3495, 3560, 3744], "bonded_neighbours_Å": {"O78": "Si54 1.60, Si81 1.62", "Si81": "O78 1.62, O120 1.62, O85 1.62, O118 1.64", "N98": "H106 1.01, H102 1.02, Si74 1.72", "H102": "N98 1.02"}, "bader_charges_e": {"O78": -1.65, "Si81": 3.24, "N98": -1.68, "H102": 0.48}, "gap_eV": {"r²SCAN+rVV10": 5.53, "HSE06-D3(BJ)": 6.26}, "band_edges_from_the_vacuum_eV": {"r²SCAN+rVV10": {"highest_filled": -6.3, "lowest_empty": -0.76}, "HSE06-D3(BJ)": {"highest_filled": -7.06, "lowest_empty": -0.81}}, "dipole_e_Å": 0.85, "angles_deg": {"Si81–O78–Si54": 168}}, {"state": "the arriving gas", "is": "a molecule of H₂O", "lengths_Å": {"O123–H124": 0.96}, "stiff_vibrations_per_cm": [1629, 3778, 3882], "bonded_neighbours_Å": {"O123": "H124 0.96, H125 0.96", "H124": "O123 0.96"}, "bader_charges_e": {"O123": -1.25, "H124": 0.62}, "homo_lumo_gap_eV": {"r²SCAN+rVV10": 7.19, "HSE06-D3(BJ)": 7.95}}, {"state": "the adsorbed complex", "is": "a minimum off the path, the lowest that was found with the gas whole, which may lie at another site", "energy_eV": -0.56, "lengths_Å": {"O123–H124": 0.97, "H125–O120": 1.75, "O123–H101": 1.93}, "stiff_vibrations_per_cm": [1586, 1677, 3341, 3405, 3517, 3558, 3708, 3731], "bonded_neighbours_Å": {"H101": "N97 1.02", "O120": "H122 0.99, Si81 1.62", "O123": "H124 0.97, H125 0.98", "H124": "O123 0.97", "H125": "O123 0.98"}, "bader_charges_e": {"H101": 0.54, "O120": -1.5, "O123": -1.3, "H124": 0.63, "H125": 0.66, "sum over the atoms from the gas": -0.02}, "gap_eV": {"r²SCAN+rVV10": 5.27, "HSE06-D3(BJ)": 6.02}, "dipole_e_Å": 0.63}, {"state": "the path's start", "is": "a minimum", "energy_eV": -0.4, "lengths_Å": {"Si81–O123": 3.53, "N98–H124": 1.78, "O78–H102": 3.75, "O123–H124": 0.99, "N98–H102": 1.02, "Si81–O78": 1.63}}, {"state": "saddle 1", "is": "a saddle", "energy_eV": 0.62, "lengths_Å": {"Si81–O123": 2.0, "N98–H124": 1.15, "O78–H102": 3.64, "O123–H124": 1.44, "N98–H102": 1.03, "Si81–O78": 1.66}, "angles_deg": {"H124–O123–Si81": 118, "O78–Si81–O123": 83, "O123–H124–N98": 169, "H102–N98–H124": 102, "N98–H102–O78": 68, "Si81–O78–H102": 106}, "bonded_neighbours_Å": {"O78": "Si54 1.59, Si81 1.66", "Si81": "O118 1.66, O78 1.66, O120 1.67, O85 1.70, O123 2.00", "N98": "H106 1.02, H102 1.03, H124 1.15, Si74 1.82", "H102": "N98 1.03", "O123": "H125 0.96, Si81 2.00", "H124": "N98 1.15"}, "bader_charges_e": {"O78": -1.63, "Si81": 3.24, "N98": -1.54, "H102": 0.49, "O123": -1.37, "H124": 0.59, "sum over the atoms from the gas": -0.17}, "gap_eV": {"r²SCAN+rVV10": 4.93, "HSE06-D3(BJ)": 5.52}, "dipole_e_Å": 1.25}, {"state": "intermediate 1", "is": "a minimum", "energy_eV": 0.6, "lengths_Å": {"Si81–O123": 1.88, "N98–H124": 1.06, "O78–H102": 3.22, "O123–H124": 1.72, "N98–H102": 1.05, "Si81–O78": 1.68}}, {"state": "intermediate 2", "is": "a minimum", "energy_eV": 0.32, "lengths_Å": {"Si81–O123": 1.67, "N98–H124": 1.02, "O78–H102": 2.6, "O123–H124": 5.09, "N98–H102": 1.08, "Si81–O78": 1.81}}, {"state": "saddle 2", "is": "a saddle", "energy_eV": 0.6, "lengths_Å": {"Si81–O123": 1.63, "N98–H124": 1.02, "O78–H102": 2.08, "O123–H124": 4.91, "N98–H102": 1.05, "Si81–O78": 2.44}, "angles_deg": {"H124–O123–Si81": 69, "O78–Si81–O123": 80, "O123–H124–N98": 55, "H102–N98–H124": 109, "N98–H102–O78": 124, "Si81–O78–H102": 87}, "bonded_neighbours_Å": {"O78": "Si54 1.57", "Si81": "O85 1.63, O123 1.63, O120 1.66, O118 1.67", "N98": "H124 1.02, H102 1.05, H106 1.05, Si74 1.84", "H102": "N98 1.05", "O123": "H125 0.97, Si81 1.63", "H124": "N98 1.02"}, "bader_charges_e": {"O78": -1.56, "Si81": 3.22, "N98": -1.58, "H102": 0.58, "O123": -1.5, "H124": 0.48, "sum over the atoms from the gas": -0.34}, "gap_eV": {"r²SCAN+rVV10": 5.07, "HSE06-D3(BJ)": 5.76}, "dipole_e_Å": 1.28}, {"state": "the path's end", "is": "a minimum", "energy_eV": -0.22, "lengths_Å": {"Si81–O123": 1.62, "N98–H124": 1.01, "O78–H102": 0.98, "O123–H124": 4.68, "N98–H102": 2.02, "Si81–O78": 3.36}, "stiff_vibrations_per_cm": [1589, 3392, 3427, 3592, 3605, 3707, 3806], "bonded_neighbours_Å": {"O78": "H102 0.98, Si54 1.64", "Si81": "O120 1.62, O123 1.62, O85 1.63, O118 1.64", "N98": "H124 1.01, H106 1.02, Si74 1.71", "H102": "O78 0.98", "O123": "H125 0.97, Si81 1.62", "H124": "N98 1.01"}, "bader_charges_e": {"O78": -1.48, "Si81": 3.22, "N98": -1.68, "H102": 0.66, "O123": -1.48, "H124": 0.46, "sum over the atoms from the gas": -0.35}, "gap_eV": {"r²SCAN+rVV10": 5.53, "HSE06-D3(BJ)": 6.29}, "dipole_e_Å": 0.72}]}, "structures": {"about": "Positions in Å of the reacting groups and the atoms that hold them, with the vacuum along +z. The minima and saddles are r²SCAN+rVV10's. The slab is periodic in its plane, so two bonded atoms may be printed a cell apart.", "the path's start": "Si54 4.69 0.46 11.35; Si74 3.26 -2.11 12.39; O78 5.88 0.64 12.42; Si81 7.02 0.68 13.58; O85 8.48 0.65 12.86; N98 3.09 -1.49 14.00; H102 2.69 -0.55 13.97; H106 2.46 -2.06 14.56; O118 6.81 2.07 14.41; O120 6.99 -0.58 14.58; O123 4.71 -0.45 15.99; H124 4.20 -0.95 15.29; H125 4.60 -0.94 16.81", "saddle 1": "Si54 4.71 0.43 11.32; Si74 3.29 -2.09 12.27; O78 5.83 0.45 12.44; Si81 6.88 0.45 13.73; O85 8.30 0.53 12.79; N98 3.28 -1.26 13.89; H102 2.60 -0.50 13.82; H106 2.95 -1.88 14.62; O118 7.10 1.91 14.49; O120 7.41 -0.97 14.43; O123 5.21 0.18 14.79; H124 4.22 -0.72 14.28; H125 5.40 0.14 15.74", "saddle 2": "Si54 4.72 0.40 11.28; Si74 3.37 -2.08 12.19; O78 5.71 0.36 12.49; Si81 7.49 0.55 14.15; O85 8.39 0.44 12.80; N98 3.79 -1.24 13.77; H102 4.81 -1.03 13.75; H106 3.37 -0.28 13.87; O118 8.60 0.58 15.40; O120 6.71 -0.87 14.53; O123 6.73 1.97 14.39; H124 3.57 -1.78 14.60; H125 6.11 2.19 13.68", "the path's end": "Si54 4.50 0.38 11.25; Si74 3.30 -2.13 12.31; O78 5.55 0.33 12.51; Si81 8.34 0.44 14.38; O85 8.58 0.44 12.76; N98 3.65 -1.39 13.81; H102 5.23 -0.35 13.15; H106 3.22 -0.50 14.03; O118 9.62 1.11 15.16; O120 8.22 -1.11 14.84; O123 7.02 1.32 14.71; H124 3.70 -1.97 14.64; H125 6.38 1.30 13.97"}, "notes_on_the_results": {"doubts": ["Its top sheet keeps the crystal's tilts. In r²SCAN+rVV10 another pattern of tilts is lower, by 9 meV for each NH₂."]}, "run_times": ["relaxations with the learned potential PET-MAD and D3(BJ), 2 runs (119 to 122 atoms): 154 to 479 s each on 8 vCPUs (AMD EPYC).", "search for the lowest product with the learned potential PET-MAD and D3(BJ), 3 runs (122 to 125 atoms): 516 to 660 s each on 16 vCPUs (AMD EPYC).", "search for the step's paths with the learned potential PET-MAD and D3(BJ) (125 atoms): 6,633 s on 16 vCPUs (AMD EPYC).", "starts for a second search with the learned potential PET-MAD and D3(BJ) (125 atoms): 793 s on 8 vCPUs (AMD EPYC).", "searches for saddles and their ends with a learned potential, and not DFT (125 atoms): 36 s on one shared H100.", "single points on a second search's paths with the learned potential PET-MAD and D3(BJ) (125 atoms): 130 s on 4 vCPUs (Intel Xeon).", "first guesses at the step's saddles with the learned potential PET-MAD and D3(BJ) (125 atoms): 268 s on 16 vCPUs (Intel Xeon).", "relaxations with a learned potential, and not DFT (125 atoms): 46 s on one shared H100.", "checks of the proposed structures with the learned potential PET-MAD and D3(BJ) (125 atoms): 17 s on 8 vCPUs (AMD EPYC).", "single points of a molecule or a capped cluster in HSE06-D3(BJ), ωB97M-V, r²SCAN+rVV10, in a triple-zeta basis, in PySCF, 6 runs (3 to 21 atoms): 12 to 180 s each on 8 vCPUs (AMD EPYC).", "CCSD(T) of a molecule or a capped cluster in a triple-zeta basis, with MP2 in a quadruple-zeta one, in PySCF, 5 runs (18 to 21 atoms): 631 to 2,198 s each on 16 vCPUs (AMD EPYC, Intel Xeon).", "CCSD(T) of a molecule or a capped cluster in a triple-zeta basis, with MP2 in a quadruple-zeta one, in PySCF (3 atoms): 6 s on 8 vCPUs (AMD EPYC)."]}